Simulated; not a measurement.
{"formula": "Fe3B7O14", "space_group": "Cc", "property": "infrared spectrum", "method": {"name": "r²SCAN+U (U = 2.5 eV on Fe), from the harmonic vibrations at Γ and the Born charges, with those charges from Berry phases, and with the electronic permittivity in HSE06", "program": "dft", "known_error": "In our tests of r²SCAN on 200 measured infrared and Raman lines of 41 crystals, half of the frequencies were within 1.6% and nine in ten within 7%, soft ones worst, but no intensity was compared with a measurement; none of those tests was on a magnet."}, "notes": ["In our tests HSE06's electronic permittivity was 5% below the measured one in MnO, and 7 to 25% below PBEsol+U's in four oxides.", "By symmetry, the optical modes are 70A′ + 71A″, seen in both Raman and infrared spectra.", "Only a few kinds of bond are examined in naming a mode's motion, so it may also stretch others.", "The lines are at their harmonic, transverse frequencies. Stability away from Γ wasn't calculated. Intensities are areas, averaged over directions and for a mole of the formula as it's written. A relative one has the largest as 100. Brackets give the direction of the field that is absorbed. Only the main shares of the kinetic energy are given.", "The remaining notes are on the crystal's structure and ground state.", "In our tests on oxides, the gap in r²SCAN with a U missed measured ones by 0.5 eV on average, and was about as often too wide as too narrow.", "r²SCAN+U can choose the wrong magnetic order, or give one to a crystal that really has none.", "With a U, an order of the d orbitals can distort a crystal far more than it really does."], "structure": {"cell": {"a": 14.727, "b": 8.488, "c": 8.597, "beta": 125.33}, "sites": [["Fe", "4a", 0, 0.0562, 0], ["Fe", "4a", 0.0004, 0.4402, 0.0105], ["Fe", "4a", 0.3102, 0.2516, 0.5114], ["B", "4a", 0.0102, 0.2532, 0.7166], ["B", "4a", 0.1507, 0.2486, 0.6515], ["B", "4a", 0.185, 0.2518, 0.0563], ["B", "4a", 0.2545, 0.0016, 0.7184], ["B", "4a", 0.2553, 0.492, 0.7172], ["B", "4a", 0.3361, 0.0962, 0.0549], ["B", "4a", 0.3364, 0.4026, 0.0518], ["O", "4a", 0.0714, 0.3323, 0.6506], ["O", "4a", 0.082, 0.1743, 0.9032], ["O", "4a", 0.1457, 0.0865, 0.6447], ["O", "4a", 0.1627, 0.4115, 0.0766], ["O", "4a", 0.2317, 0.163, 0.2306], ["O", "4a", 0.2315, 0.3256, 0.6499], ["O", "4a", 0.2696, 0.251, 0.0059], ["O", "4a", 0.2746, 0.485, 0.4016], ["O", "4a", 0.2794, 0.0273, 0.58], ["O", "4a", 0.3472, 0.0566, 0.9037], ["O", "4a", 0.359, 0.4662, 0.2321], ["O", "4a", 0.4407, 0.3707, 0.0769], ["O", "4a", 0.445, 0.1271, 0.23], ["O", "4a", 0.4658, 0.2666, 0.5798]], "relaxed_in": "r²SCAN+U (U = 2.5 eV on Fe)", "starting_structure": "a guess, made by putting other elements into another crystal's structure, and relaxing or resizing it with learned potentials"}, "values": {"infrared_active_lines": 141, "strongest_line_cm-1": 884, "its_intensity_km_per_mol": 2320, "total_intensity_km_per_mol": 21717, "highest_polar_longitudinal_frequency_cm-1": 1433, "lines": [{"frequency_cm-1": 121, "symmetry": "A″ (∥ b)", "relative_intensity": 0, "raman_active": true, "kinetic_energy": "Fe 78%, O 19%"}, {"frequency_cm-1": 122, "symmetry": "A′ (⊥ b)", "relative_intensity": 0, "raman_active": true, "kinetic_energy": "Fe 76%, O 21%"}, {"frequency_cm-1": 157, "symmetry": "A″ (∥ b)", "relative_intensity": 0, "raman_active": true, "kinetic_energy": "Fe 80%, O 18%"}, {"frequency_cm-1": 159, "symmetry": "A′ (⊥ b)", "relative_intensity": 0, "raman_active": true, "kinetic_energy": "Fe 84%"}, {"frequency_cm-1": 162, "symmetry": "A″ (∥ b)", "relative_intensity": 0, "raman_active": true, "kinetic_energy": "Fe 61%, O 31%"}, {"frequency_cm-1": 166, "symmetry": "A′ (⊥ b)", "relative_intensity": 0, "raman_active": true, "kinetic_energy": "Fe 48%, O 41%"}, {"frequency_cm-1": 169, "symmetry": "A″ (∥ b)", "relative_intensity": 0, "raman_active": true, "kinetic_energy": "Fe 63%, O 31%"}, {"frequency_cm-1": 177, "symmetry": "A′ (⊥ b)", "relative_intensity": 0, "raman_active": true, "kinetic_energy": "Fe 72%, O 24%"}, {"frequency_cm-1": 178, "symmetry": "A″ (∥ b)", "relative_intensity": 0, "raman_active": true, "kinetic_energy": "Fe 82%, O 15%"}, {"frequency_cm-1": 183, "symmetry": "A′ (⊥ b)", "relative_intensity": 0, "raman_active": true, "kinetic_energy": "Fe 50%, O 42%"}, {"frequency_cm-1": 184, "symmetry": "A″ (∥ b)", "relative_intensity": 0, "raman_active": true, "kinetic_energy": "Fe 85%"}, {"frequency_cm-1": 185, "symmetry": "A′ (⊥ b)", "relative_intensity": 0, "raman_active": true, "kinetic_energy": "O 56%, Fe 33%"}, {"frequency_cm-1": 190, "symmetry": "A′ (⊥ b)", "relative_intensity": 0, "raman_active": true, "kinetic_energy": "Fe 74%, O 21%"}, {"frequency_cm-1": 192, "symmetry": "A″ (∥ b)", "relative_intensity": 0, "raman_active": true, "kinetic_energy": "Fe 70%, O 25%"}, {"frequency_cm-1": 205, "symmetry": "A′ (⊥ b)", "relative_intensity": 2, "raman_active": true, "kinetic_energy": "Fe 57%, O 35%"}, {"frequency_cm-1": 208, "symmetry": "A″ (∥ b)", "relative_intensity": 5, "raman_active": true, "kinetic_energy": "Fe 47%, O 43%"}, {"frequency_cm-1": 208, "symmetry": "A′ (⊥ b)", "relative_intensity": 8, "raman_active": true, "kinetic_energy": "O 53%, Fe 38%"}, {"frequency_cm-1": 214, "symmetry": "A″ (∥ b)", "relative_intensity": 0, "raman_active": true, "kinetic_energy": "O 60%, B 20%, Fe 20%"}, {"frequency_cm-1": 219, "symmetry": "A′ (⊥ b)", "relative_intensity": 0, "raman_active": true, "kinetic_energy": "O 58%, Fe 28%"}, {"frequency_cm-1": 225, "symmetry": "A″ (∥ b)", "relative_intensity": 6, "raman_active": true, "kinetic_energy": "O 47%, Fe 43%"}, {"frequency_cm-1": 226, "symmetry": "A″ (∥ b)", "relative_intensity": 0, "raman_active": true, "kinetic_energy": "O 65%, Fe 19%, B 15%"}, {"frequency_cm-1": 226, "symmetry": "A′ (⊥ b)", "relative_intensity": 1, "raman_active": true, "kinetic_energy": "O 55%, Fe 30%"}, {"frequency_cm-1": 230, "symmetry": "A′ (⊥ b)", "relative_intensity": 1, "raman_active": true, "kinetic_energy": "O 56%, Fe 30%"}, {"frequency_cm-1": 245, "symmetry": "A′ (⊥ b)", "relative_intensity": 13, "raman_active": true, "kinetic_energy": "Fe 68%, O 27%"}, {"frequency_cm-1": 255, "symmetry": "A′ (⊥ b)", "relative_intensity": 7, "raman_active": true, "kinetic_energy": "O 59%, Fe 31%"}, {"frequency_cm-1": 257, "symmetry": "A″ (∥ b)", "relative_intensity": 0, "raman_active": true, "kinetic_energy": "O 59%, Fe 33%"}, {"frequency_cm-1": 258, "symmetry": "A″ (∥ b)", "relative_intensity": 5, "raman_active": true, "kinetic_energy": "O 64%, Fe 26%"}, {"frequency_cm-1": 277, "symmetry": "A″ (∥ b)", "relative_intensity": 0, "raman_active": true, "kinetic_energy": "O 58%, Fe 36%"}, {"frequency_cm-1": 304, "symmetry": "A″ (∥ b)", "relative_intensity": 0, "raman_active": true, "kinetic_energy": "O 78%, Fe 17%"}, {"frequency_cm-1": 304, "symmetry": "A′ (⊥ b)", "relative_intensity": 0, "raman_active": true, "kinetic_energy": "O 78%, Fe 17%"}, {"frequency_cm-1": 321, "symmetry": "A″ (∥ b)", "relative_intensity": 0, "raman_active": true, "kinetic_energy": "O 84%"}, {"frequency_cm-1": 327, "symmetry": "A′ (⊥ b)", "relative_intensity": 3, "raman_active": true, "kinetic_energy": "O 85%"}, {"frequency_cm-1": 330, "symmetry": "A″ (∥ b)", "relative_intensity": 1, "raman_active": true, "kinetic_energy": "O 87%"}, {"frequency_cm-1": 332, "symmetry": "A′ (⊥ b)", "relative_intensity": 2, "raman_active": true, "kinetic_energy": "O 67%, Fe 31%"}, {"frequency_cm-1": 346, "symmetry": "A″ (∥ b)", "relative_intensity": 0, "raman_active": true, "kinetic_energy": "O 66%, Fe 32%"}, {"frequency_cm-1": 356, "symmetry": "A′ (⊥ b)", "relative_intensity": 0, "raman_active": true, "kinetic_energy": "O 89%"}, {"frequency_cm-1": 356, "symmetry": "A″ (∥ b)", "relative_intensity": 0, "raman_active": true, "kinetic_energy": "O 83%"}, {"frequency_cm-1": 357, "symmetry": "A′ (⊥ b)", "relative_intensity": 0, "raman_active": true, "kinetic_energy": "O 85%"}, {"frequency_cm-1": 374, "symmetry": "A″ (∥ b)", "relative_intensity": 0, "raman_active": true, "kinetic_energy": "O 83%, B 15%"}, {"frequency_cm-1": 376, "symmetry": "A′ (⊥ b)", "relative_intensity": 1, "raman_active": true, "kinetic_energy": "O 83%, B 15%"}, {"frequency_cm-1": 383, "symmetry": "A″ (∥ b)", "relative_intensity": 0, "raman_active": true, "kinetic_energy": "O 86%"}, {"frequency_cm-1": 393, "symmetry": "A″ (∥ b)", "relative_intensity": 0, "raman_active": true, "kinetic_energy": "O 91%"}, {"frequency_cm-1": 400, "symmetry": "A′ (⊥ b)", "relative_intensity": 0, "raman_active": true, "kinetic_energy": "O 90%"}, {"frequency_cm-1": 408, "symmetry": "A′ (⊥ b)", "relative_intensity": 0, "raman_active": true, "kinetic_energy": "O 92%"}, {"frequency_cm-1": 416, "symmetry": "A′ (⊥ b)", "relative_intensity": 2, "raman_active": true, "kinetic_energy": "O 90%"}, {"frequency_cm-1": 424, "symmetry": "A″ (∥ b)", "relative_intensity": 4, "raman_active": true, "kinetic_energy": "O 87%"}, {"frequency_cm-1": 438, "symmetry": "A″ (∥ b)", "relative_intensity": 1, "raman_active": true, "kinetic_energy": "O 88%"}, {"frequency_cm-1": 445, "symmetry": "A′ (⊥ b)", "relative_intensity": 11, "raman_active": true, "kinetic_energy": "O 88%"}, {"frequency_cm-1": 451, "symmetry": "A″ (∥ b)", "relative_intensity": 0, "raman_active": true, "kinetic_energy": "O 83%, B 15%"}, {"frequency_cm-1": 452, "symmetry": "A′ (⊥ b)", "relative_intensity": 1, "raman_active": true, "kinetic_energy": "O 86%"}, {"frequency_cm-1": 458, "symmetry": "A″ (∥ b)", "relative_intensity": 0, "raman_active": true, "kinetic_energy": "O 84%"}, {"frequency_cm-1": 458, "symmetry": "A′ (⊥ b)", "relative_intensity": 1, "raman_active": true, "kinetic_energy": "O 85%"}, {"frequency_cm-1": 471, "symmetry": "A′ (⊥ b)", "relative_intensity": 0, "raman_active": true, "kinetic_energy": "O 82%, B 17%"}, {"frequency_cm-1": 472, "symmetry": "A″ (∥ b)", "relative_intensity": 0, "raman_active": true, "kinetic_energy": "O 84%, B 16%"}, {"frequency_cm-1": 489, "symmetry": "A″ (∥ b)", "relative_intensity": 1, "raman_active": true, "kinetic_energy": "O 84%, B 15%"}, {"frequency_cm-1": 492, "symmetry": "A′ (⊥ b)", "relative_intensity": 0, "raman_active": true, "kinetic_energy": "O 84%"}, {"frequency_cm-1": 497, "symmetry": "A″ (∥ b)", "relative_intensity": 0, "raman_active": true, "kinetic_energy": "O 87%"}, {"frequency_cm-1": 514, "symmetry": "A′ (⊥ b)", "relative_intensity": 0, "raman_active": true, "kinetic_energy": "O 82%, B 16%"}, {"frequency_cm-1": 516, "symmetry": "A″ (∥ b)", "relative_intensity": 0, "raman_active": true, "kinetic_energy": "O 82%, B 17%"}, {"frequency_cm-1": 523, "symmetry": "A″ (∥ b)", "relative_intensity": 0, "raman_active": true, "kinetic_energy": "O 72%, B 27%"}, {"frequency_cm-1": 533, "symmetry": "A″ (∥ b)", "relative_intensity": 0, "raman_active": true, "kinetic_energy": "O 77%, B 20%"}, {"frequency_cm-1": 536, "symmetry": "A′ (⊥ b)", "relative_intensity": 0, "raman_active": true, "kinetic_energy": "O 91%"}, {"frequency_cm-1": 555, "symmetry": "A′ (⊥ b)", "relative_intensity": 0, "raman_active": true, "kinetic_energy": "O 79%, B 20%"}, {"frequency_cm-1": 559, "symmetry": "A″ (∥ b)", "relative_intensity": 1, "raman_active": true, "kinetic_energy": "O 75%, B 24%"}, {"frequency_cm-1": 561, "symmetry": "A′ (⊥ b)", "relative_intensity": 1, "raman_active": true, "kinetic_energy": "O 68%, B 31%"}, {"frequency_cm-1": 582, "symmetry": "A″ (∥ b)", "relative_intensity": 0, "raman_active": true, "kinetic_energy": "O 72%, B 28%"}, {"frequency_cm-1": 584, "symmetry": "A′ (⊥ b)", "relative_intensity": 0, "raman_active": true, "kinetic_energy": "O 60%, B 40%"}, {"frequency_cm-1": 588, "symmetry": "A″ (∥ b)", "relative_intensity": 2, "raman_active": true, "kinetic_energy": "O 70%, B 28%"}, {"frequency_cm-1": 593, "symmetry": "A″ (∥ b)", "relative_intensity": 4, "raman_active": true, "kinetic_energy": "O 75%, B 21%"}, {"frequency_cm-1": 594, "symmetry": "A′ (⊥ b)", "relative_intensity": 1, "raman_active": true, "kinetic_energy": "O 82%, B 16%"}, {"frequency_cm-1": 613, "symmetry": "A″ (∥ b)", "relative_intensity": 6, "raman_active": true, "kinetic_energy": "O 65%, B 34%"}, {"frequency_cm-1": 619, "symmetry": "A′ (⊥ b)", "relative_intensity": 0, "raman_active": true, "kinetic_energy": "O 71%, B 25%"}, {"frequency_cm-1": 621, "symmetry": "A′ (⊥ b)", "relative_intensity": 11, "raman_active": true, "kinetic_energy": "O 74%, B 19%"}, {"frequency_cm-1": 627, "symmetry": "A″ (∥ b)", "relative_intensity": 6, "raman_active": true, "kinetic_energy": "O 80%"}, {"frequency_cm-1": 630, "symmetry": "A′ (⊥ b)", "relative_intensity": 4, "raman_active": true, "kinetic_energy": "O 72%, B 28%"}, {"frequency_cm-1": 634, "symmetry": "A′ (⊥ b)", "relative_intensity": 1, "raman_active": true, "kinetic_energy": "O 58%, B 40%"}, {"frequency_cm-1": 634, "symmetry": "A″ (∥ b)", "relative_intensity": 3, "raman_active": true, "kinetic_energy": "O 54%, B 44%"}, {"frequency_cm-1": 635, "symmetry": "A″ (∥ b)", "relative_intensity": 2, "raman_active": true, "kinetic_energy": "O 56%, B 44%"}, {"frequency_cm-1": 644, "symmetry": "A′ (⊥ b)", "relative_intensity": 6, "raman_active": true, "kinetic_energy": "O 57%, B 43%"}, {"frequency_cm-1": 670, "symmetry": "A′ (⊥ b)", "relative_intensity": 0, "raman_active": true, "kinetic_energy": "O 69%, B 31%"}, {"frequency_cm-1": 672, "symmetry": "A″ (∥ b)", "relative_intensity": 1, "raman_active": true, "kinetic_energy": "O 56%, B 43%"}, {"frequency_cm-1": 678, "symmetry": "A′ (⊥ b)", "relative_intensity": 2, "raman_active": true, "kinetic_energy": "B 51%, O 49%"}, {"frequency_cm-1": 678, "symmetry": "A″ (∥ b)", "relative_intensity": 0, "raman_active": true, "kinetic_energy": "O 65%, B 35%"}, {"frequency_cm-1": 709, "symmetry": "A′ (⊥ b)", "relative_intensity": 4, "raman_active": true, "kinetic_energy": "O 87%"}, {"frequency_cm-1": 716, "symmetry": "A″ (∥ b)", "relative_intensity": 4, "raman_active": true, "kinetic_energy": "O 88%"}, {"frequency_cm-1": 737, "symmetry": "A″ (∥ b)", "relative_intensity": 6, "raman_active": true, "kinetic_energy": "O 72%, B 28%"}, {"frequency_cm-1": 737, "symmetry": "A′ (⊥ b)", "relative_intensity": 9, "raman_active": true, "kinetic_energy": "O 75%, B 25%", "motion": "stretches B–O"}, {"frequency_cm-1": 742, "symmetry": "A″ (∥ b)", "relative_intensity": 0, "raman_active": true, "kinetic_energy": "O 76%, B 24%"}, {"frequency_cm-1": 756, "symmetry": "A″ (∥ b)", "relative_intensity": 0, "raman_active": true, "kinetic_energy": "O 68%, B 32%"}, {"frequency_cm-1": 773, "symmetry": "A′ (⊥ b)", "relative_intensity": 7, "raman_active": true, "kinetic_energy": "O 65%, B 35%", "motion": "stretches B–O"}, {"frequency_cm-1": 773, "symmetry": "A″ (∥ b)", "relative_intensity": 3, "raman_active": true, "kinetic_energy": "O 63%, B 37%", "motion": "stretches B–O"}, {"frequency_cm-1": 784, "symmetry": "A′ (⊥ b)", "relative_intensity": 0, "raman_active": true, "kinetic_energy": "O 78%, B 22%"}, {"frequency_cm-1": 790, "symmetry": "A″ (∥ b)", "relative_intensity": 3, "raman_active": true, "kinetic_energy": "O 87%"}, {"frequency_cm-1": 792, "symmetry": "A′ (⊥ b)", "relative_intensity": 0, "raman_active": true, "kinetic_energy": "O 90%"}, {"frequency_cm-1": 800, "symmetry": "A′ (⊥ b)", "relative_intensity": 2, "raman_active": true, "kinetic_energy": "O 83%, B 17%", "motion": "stretches B–O"}, {"frequency_cm-1": 803, "symmetry": "A″ (∥ b)", "relative_intensity": 10, "raman_active": true, "kinetic_energy": "O 86%", "motion": "stretches B–O"}, {"frequency_cm-1": 838, "symmetry": "A″ (∥ b)", "relative_intensity": 2, "raman_active": true, "kinetic_energy": "O 79%, B 20%", "motion": "stretches B–O"}, {"frequency_cm-1": 844, "symmetry": "A′ (⊥ b)", "relative_intensity": 16, "raman_active": true, "kinetic_energy": "O 59%, B 41%", "motion": "stretches B–O"}, {"frequency_cm-1": 856, "symmetry": "A′ (⊥ b)", "relative_intensity": 11, "raman_active": true, "kinetic_energy": "O 70%, B 30%", "motion": "stretches B–O"}, {"frequency_cm-1": 866, "symmetry": "A′ (⊥ b)", "relative_intensity": 0, "raman_active": true, "kinetic_energy": "O 79%, B 21%", "motion": "stretches B–O"}, {"frequency_cm-1": 876, "symmetry": "A″ (∥ b)", "relative_intensity": 31, "raman_active": true, "kinetic_energy": "O 67%, B 33%", "motion": "stretches B–O"}, {"frequency_cm-1": 884, "symmetry": "A′ (⊥ b)", "relative_intensity": 100, "raman_active": true, "kinetic_energy": "O 57%, B 42%", "motion": "stretches B–O"}, {"frequency_cm-1": 901, "symmetry": "A″ (∥ b)", "relative_intensity": 20, "raman_active": true, "kinetic_energy": "B 64%, O 36%", "motion": "stretches B–O"}, {"frequency_cm-1": 905, "symmetry": "A′ (⊥ b)", "relative_intensity": 8, "raman_active": true, "kinetic_energy": "B 56%, O 44%", "motion": "stretches B–O"}, {"frequency_cm-1": 926, "symmetry": "A″ (∥ b)", "relative_intensity": 15, "raman_active": true, "kinetic_energy": "B 52%, O 47%", "motion": "stretches B–O"}, {"frequency_cm-1": 933, "symmetry": "A″ (∥ b)", "relative_intensity": 0, "raman_active": true, "kinetic_energy": "B 55%, O 45%", "motion": "stretches B–O"}, {"frequency_cm-1": 937, "symmetry": "A′ (⊥ b)", "relative_intensity": 34, "raman_active": true, "kinetic_energy": "B 56%, O 44%", "motion": "stretches B–O"}, {"frequency_cm-1": 951, "symmetry": "A″ (∥ b)", "relative_intensity": 3, "raman_active": true, "kinetic_energy": "O 60%, B 40%", "motion": "stretches B–O"}, {"frequency_cm-1": 951, "symmetry": "A′ (⊥ b)", "relative_intensity": 44, "raman_active": true, "kinetic_energy": "O 53%, B 47%", "motion": "stretches B–O"}, {"frequency_cm-1": 959, "symmetry": "A″ (∥ b)", "relative_intensity": 7, "raman_active": true, "kinetic_energy": "O 71%, B 29%", "motion": "stretches B–O"}, {"frequency_cm-1": 964, "symmetry": "A′ (⊥ b)", "relative_intensity": 53, "raman_active": true, "kinetic_energy": "O 52%, B 48%", "motion": "stretches B–O"}, {"frequency_cm-1": 976, "symmetry": "A′ (⊥ b)", "relative_intensity": 12, "raman_active": true, "kinetic_energy": "O 56%, B 44%", "motion": "stretches B–O"}, {"frequency_cm-1": 976, "symmetry": "A″ (∥ b)", "relative_intensity": 0, "raman_active": true, "kinetic_energy": "O 50%, B 50%", "motion": "stretches B–O"}, {"frequency_cm-1": 988, "symmetry": "A′ (⊥ b)", "relative_intensity": 26, "raman_active": true, "kinetic_energy": "B 65%, O 35%", "motion": "stretches B–O"}, {"frequency_cm-1": 991, "symmetry": "A″ (∥ b)", "relative_intensity": 79, "raman_active": true, "kinetic_energy": "B 60%, O 40%", "motion": "stretches B–O"}, {"frequency_cm-1": 999, "symmetry": "A′ (⊥ b)", "relative_intensity": 29, "raman_active": true, "kinetic_energy": "B 61%, O 39%", "motion": "stretches B–O"}, {"frequency_cm-1": 1012, "symmetry": "A′ (⊥ b)", "relative_intensity": 41, "raman_active": true, "kinetic_energy": "B 57%, O 43%", "motion": "stretches B–O"}, {"frequency_cm-1": 1019, "symmetry": "A″ (∥ b)", "relative_intensity": 3, "raman_active": true, "kinetic_energy": "B 61%, O 39%", "motion": "stretches B–O"}, {"frequency_cm-1": 1045, "symmetry": "A′ (⊥ b)", "relative_intensity": 7, "raman_active": true, "kinetic_energy": "B 68%, O 32%", "motion": "stretches B–O"}, {"frequency_cm-1": 1050, "symmetry": "A″ (∥ b)", "relative_intensity": 12, "raman_active": true, "kinetic_energy": "B 60%, O 40%", "motion": "stretches B–O"}, {"frequency_cm-1": 1060, "symmetry": "A″ (∥ b)", "relative_intensity": 0, "raman_active": true, "kinetic_energy": "B 59%, O 41%", "motion": "stretches B–O"}, {"frequency_cm-1": 1066, "symmetry": "A′ (⊥ b)", "relative_intensity": 11, "raman_active": true, "kinetic_energy": "B 67%, O 33%", "motion": "stretches B–O"}, {"frequency_cm-1": 1066, "symmetry": "A″ (∥ b)", "relative_intensity": 9, "raman_active": true, "kinetic_energy": "B 60%, O 40%", "motion": "stretches B–O"}, {"frequency_cm-1": 1075, "symmetry": "A′ (⊥ b)", "relative_intensity": 7, "raman_active": true, "kinetic_energy": "B 67%, O 32%", "motion": "stretches B–O"}, {"frequency_cm-1": 1085, "symmetry": "A″ (∥ b)", "relative_intensity": 1, "raman_active": true, "kinetic_energy": "B 79%, O 20%", "motion": "stretches B–O"}, {"frequency_cm-1": 1088, "symmetry": "A′ (⊥ b)", "relative_intensity": 4, "raman_active": true, "kinetic_energy": "B 63%, O 37%", "motion": "stretches B–O"}, {"frequency_cm-1": 1101, "symmetry": "A′ (⊥ b)", "relative_intensity": 3, "raman_active": true, "kinetic_energy": "B 61%, O 39%", "motion": "stretches B–O"}, {"frequency_cm-1": 1106, "symmetry": "A″ (∥ b)", "relative_intensity": 2, "raman_active": true, "kinetic_energy": "B 68%, O 32%", "motion": "stretches B–O"}, {"frequency_cm-1": 1111, "symmetry": "A′ (⊥ b)", "relative_intensity": 5, "raman_active": true, "kinetic_energy": "B 65%, O 34%", "motion": "stretches B–O"}, {"frequency_cm-1": 1138, "symmetry": "A″ (∥ b)", "relative_intensity": 0, "raman_active": true, "kinetic_energy": "B 69%, O 31%", "motion": "stretches B–O"}, {"frequency_cm-1": 1149, "symmetry": "A′ (⊥ b)", "relative_intensity": 15, "raman_active": true, "kinetic_energy": "B 69%, O 31%", "motion": "stretches B–O"}, {"frequency_cm-1": 1156, "symmetry": "A″ (∥ b)", "relative_intensity": 5, "raman_active": true, "kinetic_energy": "B 75%, O 25%", "motion": "stretches B–O"}, {"frequency_cm-1": 1174, "symmetry": "A′ (⊥ b)", "relative_intensity": 15, "raman_active": true, "kinetic_energy": "B 78%, O 22%", "motion": "stretches B–O"}, {"frequency_cm-1": 1189, "symmetry": "A′ (⊥ b)", "relative_intensity": 8, "raman_active": true, "kinetic_energy": "B 75%, O 25%", "motion": "stretches B–O"}, {"frequency_cm-1": 1190, "symmetry": "A″ (∥ b)", "relative_intensity": 0, "raman_active": true, "kinetic_energy": "B 61%, O 39%", "motion": "stretches B–O"}, {"frequency_cm-1": 1195, "symmetry": "A″ (∥ b)", "relative_intensity": 3, "raman_active": true, "kinetic_energy": "B 75%, O 25%", "motion": "stretches B–O"}, {"frequency_cm-1": 1204, "symmetry": "A″ (∥ b)", "relative_intensity": 20, "raman_active": true, "kinetic_energy": "B 71%, O 29%", "motion": "stretches B–O"}, {"frequency_cm-1": 1356, "symmetry": "A″ (∥ b)", "relative_intensity": 43, "raman_active": true, "kinetic_energy": "B 73%, O 27%", "motion": "stretches B–O"}, {"frequency_cm-1": 1367, "symmetry": "A′ (⊥ b)", "relative_intensity": 3, "raman_active": true, "kinetic_energy": "B 73%, O 27%", "motion": "stretches B–O"}, {"frequency_cm-1": 1394, "symmetry": "A′ (⊥ b)", "relative_intensity": 38, "raman_active": true, "kinetic_energy": "B 73%, O 27%", "motion": "stretches B–O"}, {"frequency_cm-1": 1403, "symmetry": "A″ (∥ b)", "relative_intensity": 0, "raman_active": true, "kinetic_energy": "B 74%, O 26%", "motion": "stretches B–O"}]}, "ground_state": {"method": "r²SCAN+U", "program": "dft", "energy_above_hull_meV_per_atom": 0, "magnetic_order": "ferrimagnetic"}, "notes_on_the_results": {"notes": ["The Born charges, as means over directions and each element's atoms, are 2.51 for Fe, 2.46 for B and −1.77 for O. A line's dipole needn't follow from the mean Born charges, since their principal values run from 1.67 to 3.37 for Fe, from 1.28 to 3.20 for B and from −2.71 to −0.82 for O.", "The remaining notes are on the crystal's structure and ground state.", "The crystal's relaxation began in space group R3c with 48 atoms in the primitive cell, and didn't keep that symmetry.", "Against the structure on which the magnetic orders were first compared, the lowest one's relaxation shifts atoms by up to 0.16 Å."]}, "run_times": {"this_property": ["r²SCAN+U finite-difference Γ-point phonons with their ground state (48 atoms, 48 k-points, spin-polarised): 4.0 h on 16 vCPUs (Intel Xeon).", "r²SCAN+U single point with Berry-phase polarisation, 145 runs (48 atoms, 4×4×4 k-mesh, spin-polarised): 63 s to 5.3 min each on 16 vCPUs, summing to 5.9 h.", "HSE06 single point (48 atoms, 16 k-points, spin-polarised): 16 min on 16 vCPUs (Intel Xeon).", "HSE06 DFPT permittivity and Born charges with their ground state (48 atoms, 16 k-points, further k-points of its own for the field's response, spin-polarised): 18 min on 32 vCPUs (Intel Xeon).", "Together these used 173 vCPU-hours."]}}